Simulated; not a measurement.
{"material": "amorphous SiO₂/largely crystalline HfO₂ with an oxide layer of 75% Ti and 25% V", "family": "dipole layers between amorphous silica and largely crystalline hafnia", "design": {"dopant": "V", "codopant": "Ti", "share": 75}, "added_cations_1e14_per_cm2": {"Ti": 5.44, "V": 1.81}, "method": "Learned potentials made this structure. NEP89 quenched the two films, and PET-MAD relaxed them, and then, with every mass set to 25 u, melted the middle of the stack at 5000 K, held it at 3200 K for 4.5 ps, cooled it to 1400 K in 9 ps and then to 100 K, and relaxed it. r²SCAN at 500 eV (PAW, Γ point, dipole correction) then relaxed it for up to 12 steps, towards 0.12 eV/Å. Atoms tagged 0 stayed where the potentials put them, and those tagged 2 moved as one body. The undoped stacks' and crystalline oxides' values were calculated beforehand in the DFT code, with the same PAW files. A threshold shift is the vacuum step of a blank, which is the same stack with a layer of HfO₂, less this stack's.", "check_against_measurements": "This method missed its check: for six elements, differences between mean shifts were 0.32 V off, where 0.25 was allowed and predicting no change gives 0.44. That supports a large change's direction, and not its size. The other quantities are unchecked. Measured with Ti alone, in other stacks: about +0.25 V for 1 nm of its oxide (Maeng et al., Applied Physics Letters 96, 082905, 2010). No measured shift was compared for V.", "limits": "There is no silicon channel, gate metal or fixed charge, and the layer was put at the interface by hand. The potentials have no explicit long-range electrostatics. PET-MAD's energies favour large dipoles more than r²SCAN's do, so it probably exaggerates differences between layers. The slab's free faces can set its gap. The melt's height is fixed by an assumed volume for each oxide, which the added thickness mostly repeats.", "note": "This is one small glass. Its step scatters from glass to glass by 0.6 to 1.2 V, depending on the layer, so only the mean of many is a prediction. A state's shares are as the DFT code divides it among the atoms, and another division would give other shares.", "zero_of_the_shifts": "The blank only adds HfO₂ to HfO₂, which should shift nothing, yet its vacuum step lies 0.26 ± 0.05 V from that of the stack with no layer, for an unknown cause. So the zero of these shifts is unsure by about that much, and those from the blank were mostly more negative than the measured ones. This layer's mean shift is negative from the blank and positive from the stack with no layer, so the calculation doesn't show which way it moves a threshold.", "threshold_shift_of_all_cells_V": {"mean": -0.18, "standard_error": 0.066, "cells": 126, "mean_from_the_stack_with_no_layer": 0.095}, "r2SCAN": {"vacuum_step_hafnia_less_silica_eV": -1.3, "slab_gap_eV": 2.59, "highest_filled_state_shares": {"Si": 0.01, "O": 0.95, "Hf": 0.04, "Ti": 0.0, "V": 0.0}, "lowest_empty_state_shares": {"Si": 0.02, "O": 0.22, "Hf": 0.0, "Ti": 0.04, "V": 0.71}, "threshold_shift_V": -0.226, "largest_force_left_eV_per_angstrom": 0.089, "dopants": {"Ti": {"effective_coordination_number": 4.63, "oxygen_bond_angstrom": 1.893, "share_of_its_oxygens_on_Si": 0.29, "share_of_its_oxygens_on_Hf": 0.62}, "V": {"effective_coordination_number": 3.37, "oxygen_bond_angstrom": 1.716, "share_of_its_oxygens_on_Si": 0.25, "share_of_its_oxygens_on_Hf": 0.38}}, "Si_O_Si_bridges": 41, "oxygens_on_one_Si": 13, "O_O_bonds": 0}, "structure_from_the_learned_potentials": {"cell_angstrom": [10.5, 10.5, 29.0], "elements": "Si Si O O Si O Si O Si Si O O O O O O Si O O Si O O Si O O O O O Si O O O O Si O O Si Si O O Si O Si Si O O Si Si O O O O O O Si O O O O O O O Si O O Si O Si Si O O Si O O O Hf Hf O Hf Hf O Hf Hf O O O O O O Hf O O O O O O O O O Hf Hf O O O Hf Hf O O O Hf O O O O Hf O Hf O O Hf Hf O Hf Hf Hf Hf O O O O O Hf O Hf O O O O O Hf O O O Hf Ti O O V Ti Ti O O O O V O O Ti Ti O O O O O O O O O Ti", "tags": "1010111100011110001000011011000000011001111000111010100111000110000100011122122211121221221112212221211211121222212111221211212111222211212111221111111111111111111111111", "positions_angstrom": [[9.77, 5.388, 13.056], [3.743, 7.962, 6.069], [7.602, 2.465, 16.829], [6.683, 7.696, 7.964], [8.992, 8.035, 11.984], [1.256, 7.794, 9.422], [7.008, 10.287, 11.987], [2.727, 5.633, 9.127], [7.82, 4.75, 7.122], [2.595, 2.684, 7.398], [5.491, 1.182, 6.235], [4.748, 2.538, 12.532], [2.215, 8.272, 13.434], [0.153, 1.982, 13.158], [6.203, 10.321, 10.559], [7.615, 5.301, 8.64], [2.109, 6.927, 8.378], [10.08, 1.79, 8.235], [6.18, 6.785, 10.39], [6.416, 6.373, 8.848], [4.412, 10.348, 8.197], [3.906, 3.559, 7.718], [4.159, 0.345, 6.661], [9.516, 7.733, 15.93], [6.044, 0.321, 13.186], [9.396, 4.462, 6.959], [8.134, 7.748, 18.11], [4.101, 1.356, 10.345], [6.806, 7.455, 6.352], [1.114, 6.364, 7.246], [6.284, 1.548, 8.732], [2.072, 2.208, 8.835], [2.573, 7.153, 5.217], [4.028, 4.717, 8.839], [5.128, 5.672, 8.186], [0.184, 2.131, 10.61], [10.464, 8.764, 9.277], [6.64, 1.864, 7.166], [7.368, 5.939, 6.097], [8.714, 4.617, 14.033], [0.725, 2.891, 11.921], [8.931, 6.435, 12.082], [8.33, 6.991, 16.671], [9.496, 8.738, 6.424], [3.752, 9.564, 5.769], [1.523, 3.654, 6.725], [4.824, 1.352, 13.658], [0.698, 1.4, 9.289], [4.344, 3.989, 10.275], [0.493, 5.216, 5.029], [7.318, 8.531, 12.077], [6.892, 3.44, 6.889], [0.787, 10.352, 11.856], [9.544, 8.254, 7.985], [1.056, 6.641, 5.654], [9.48, 8.536, 10.54], [0.624, 10.263, 9.239], [2.341, 2.958, 11.752], [3.296, 7.754, 7.633], [2.926, 1.389, 6.508], [8.011, 1.134, 6.769], [8.508, 0.316, 12.18], [3.85, 2.729, 11.193], [10.473, 7.84, 5.472], [5.292, 7.533, 5.736], [9.605, 1.288, 6.741], [10.063, 10.273, 6.359], [5.22, 0.583, 9.467], [0.107, 3.94, 6.021], [7.954, 8.522, 5.882], [10.096, 2.412, 5.632], [6.001, 7.368, 11.88], [0.829, 10.286, 14.472], [5.761, 9.152, 20.365], [1.844, 3.97, 22.154], [8.564, 0.469, 23.536], [6.751, 1.932, 18.617], [4.563, 7.475, 21.96], [3.317, 0.471, 23.545], [5.978, 2.221, 22.435], [4.246, 5.498, 15.981], [9.37, 7.387, 19.824], [1.714, 2.317, 18.416], [9.815, 3.974, 21.95], [0.443, 2.147, 20.273], [9.814, 0.472, 21.954], [4.613, 2.225, 23.912], [6.347, 4.326, 15.414], [4.563, 0.475, 21.958], [0.731, 5.721, 22.436], [0.509, 5.65, 20.355], [1.263, 9.522, 16.738], [5.414, 3.418, 18.044], [9.812, 7.473, 21.95], [1.844, 7.473, 22.155], [3.516, 0.358, 13.742], [9.862, 2.224, 23.91], [7.422, 9.222, 23.959], [7.421, 5.717, 23.964], [1.725, 9.015, 18.649], [5.978, 9.221, 22.438], [4.753, 8.337, 12.111], [2.952, 4.076, 17.962], [2.171, 2.222, 23.971], [4.369, 3.513, 16.367], [9.515, 0.504, 19.796], [3.138, 5.686, 19.997], [2.172, 9.222, 23.97], [8.35, 9.185, 20.099], [3.316, 7.472, 23.547], [7.093, 0.471, 22.144], [4.563, 3.979, 21.96], [1.843, 0.472, 22.157], [3.232, 9.054, 20.071], [0.73, 2.221, 22.439], [5.67, 2.258, 20.335], [0.548, 8.033, 14.76], [5.628, 5.687, 20.276], [9.862, 9.218, 23.91], [8.567, 7.468, 23.536], [9.605, 4.02, 19.908], [7.42, 2.219, 23.959], [4.092, 0.445, 19.904], [4.508, 7.397, 19.796], [0.73, 9.221, 22.438], [1.657, 5.69, 18.656], [7.094, 3.972, 22.145], [0.429, 7.352, 18.509], [9.75, 2.762, 15.804], [8.023, 0.292, 18.25], [7.09, 7.469, 22.152], [3.316, 3.971, 23.546], [9.862, 5.719, 23.907], [8.566, 3.969, 23.535], [8.487, 5.62, 19.832], [8.899, 0.269, 15.552], [4.613, 5.722, 23.922], [4.588, 7.454, 14.619], [2.17, 5.722, 23.966], [4.396, 4.042, 19.819], [8.622, 5.369, 16.829], [0.413, 9.434, 20.146], [4.615, 9.224, 23.916], [5.976, 5.719, 22.443], [6.827, 9.203, 18.802], [3.047, 7.367, 18.139], [0.427, 4.032, 18.356], [9.127, 1.405, 16.64], [5.848, 6.054, 14.801], [8.236, 4.015, 15.69], [0.296, 6.273, 13.878], [3.499, 9.265, 15.712], [0.062, 4.344, 12.089], [2.557, 1.91, 16.447], [10.297, 0.241, 12.998], [10.419, 1.124, 17.97], [6.99, 7.056, 15.742], [3.497, 7.316, 16.226], [3.773, 8.892, 13.64], [6.179, 6.212, 12.977], [3.164, 2.359, 19.905], [4.945, 2.085, 15.08], [9.727, 8.739, 13.221], [5.592, 8.003, 18.189], [2.499, 0.401, 18.601], [1.872, 6.869, 15.927], [5.515, 0.324, 18.469], [8.38, 2.366, 19.761], [2.242, 0.16, 15.693]]}, "structure_after_r2SCAN": {"cell_angstrom": [10.5, 10.5, 29.0], "elements": "Si Si O O Si O Si O Si Si O O O O O O Si O O Si O O Si O O O O O Si O O O O Si O O Si Si O O Si O Si Si O O Si Si O O O O O O Si O O O O O O O Si O O Si O Si Si O O Si O O O Hf Hf O Hf Hf O Hf Hf O O O O O O Hf O O O O O O O O O Hf Hf O O O Hf Hf O O O Hf O O O O Hf O Hf O O Hf Hf O Hf Hf Hf Hf O O O O O Hf O Hf O O O O O Hf O O O Hf Ti O O V Ti Ti O O O O V O O Ti Ti O O O O O O O O O Ti", "tags": "1010111100011110001000011011000000011001111000111010100111000110000100011122122211121221221112212221211211121222212111221211212111222211212111221111111111111111111111111", "positions_angstrom": [[9.833, 5.359, 12.977], [3.743, 7.962, 6.069], [7.684, 2.316, 16.725], [6.683, 7.696, 7.964], [9.039, 8.012, 11.961], [1.263, 7.792, 9.424], [7.04, 10.239, 11.947], [2.728, 5.63, 9.124], [7.82, 4.75, 7.122], [2.595, 2.684, 7.398], [5.491, 1.182, 6.235], [4.767, 2.499, 12.535], [2.282, 8.282, 13.357], [0.168, 1.958, 13.141], [6.237, 10.279, 10.521], [7.615, 5.301, 8.64], [2.109, 6.927, 8.378], [10.08, 1.79, 8.235], [6.22, 6.765, 10.378], [6.416, 6.373, 8.848], [4.412, 10.348, 8.197], [3.906, 3.559, 7.718], [4.159, 0.345, 6.661], [9.6, 7.658, 15.854], [6.045, 0.237, 13.139], [9.396, 4.462, 6.959], [8.191, 7.563, 17.999], [4.127, 1.327, 10.351], [6.806, 7.455, 6.352], [1.114, 6.364, 7.246], [6.284, 1.548, 8.732], [2.072, 2.208, 8.835], [2.573, 7.153, 5.217], [4.028, 4.717, 8.839], [5.128, 5.672, 8.186], [0.196, 2.08, 10.603], [10.477, 8.763, 9.264], [6.64, 1.864, 7.166], [7.368, 5.939, 6.097], [8.788, 4.552, 13.943], [0.748, 2.851, 11.898], [8.989, 6.412, 12.014], [8.426, 6.861, 16.545], [9.496, 8.738, 6.424], [3.752, 9.564, 5.769], [1.523, 3.654, 6.725], [4.857, 1.286, 13.628], [0.709, 1.382, 9.27], [4.351, 3.972, 10.271], [0.493, 5.216, 5.029], [7.365, 8.493, 12.063], [6.892, 3.44, 6.889], [0.784, 10.331, 11.823], [9.544, 8.254, 7.985], [1.056, 6.641, 5.654], [9.495, 8.556, 10.526], [0.648, 10.251, 9.194], [2.365, 2.903, 11.746], [3.296, 7.754, 7.633], [2.926, 1.389, 6.508], [8.011, 1.134, 6.769], [8.522, 0.294, 12.16], [3.873, 2.705, 11.187], [10.473, 7.84, 5.472], [5.292, 7.533, 5.736], [9.605, 1.288, 6.741], [10.063, 10.273, 6.359], [5.238, 0.562, 9.46], [0.107, 3.94, 6.021], [7.954, 8.522, 5.882], [10.096, 2.412, 5.632], [6.068, 7.323, 11.864], [0.871, 10.265, 14.423], [5.776, 8.937, 20.228], [1.856, 3.737, 22.018], [8.576, 0.236, 23.4], [6.804, 1.719, 18.484], [4.575, 7.241, 21.825], [3.329, 0.238, 23.41], [5.99, 1.987, 22.3], [4.412, 5.436, 15.967], [9.424, 7.188, 19.689], [1.768, 2.097, 18.284], [9.827, 3.74, 21.814], [0.48, 1.905, 20.135], [9.826, 0.238, 21.818], [4.625, 1.991, 23.776], [6.433, 4.21, 15.34], [4.575, 0.241, 21.822], [0.743, 5.488, 22.3], [0.547, 5.43, 20.218], [1.424, 9.232, 16.541], [5.539, 3.279, 17.966], [9.824, 7.239, 21.815], [1.856, 7.24, 22.02], [3.532, 0.31, 13.722], [9.874, 1.99, 23.774], [7.434, 8.989, 23.824], [7.433, 5.484, 23.829], [1.77, 8.794, 18.5], [5.99, 8.988, 22.302], [4.816, 8.285, 12.055], [3.039, 3.874, 17.812], [2.183, 1.988, 23.835], [4.542, 3.472, 16.287], [9.556, 0.289, 19.655], [3.172, 5.458, 19.877], [2.184, 8.988, 23.834], [8.359, 8.986, 19.978], [3.328, 7.238, 23.412], [7.105, 0.238, 22.008], [4.575, 3.745, 21.824], [1.855, 0.238, 22.022], [3.256, 8.829, 19.939], [0.743, 1.987, 22.304], [5.704, 2.009, 20.198], [0.646, 7.989, 14.714], [5.659, 5.471, 20.149], [9.875, 8.984, 23.774], [8.579, 7.234, 23.401], [9.646, 3.815, 19.772], [7.432, 1.985, 23.823], [4.135, 0.22, 19.767], [4.538, 7.178, 19.662], [0.742, 8.987, 22.303], [1.71, 5.468, 18.525], [7.106, 3.738, 22.01], [0.476, 7.121, 18.358], [9.833, 2.649, 15.737], [8.078, 0.093, 18.095], [7.102, 7.236, 22.016], [3.328, 3.738, 23.411], [9.874, 5.485, 23.771], [8.578, 3.735, 23.399], [8.542, 5.416, 19.684], [8.937, 0.185, 15.35], [4.625, 5.488, 23.786], [4.63, 7.293, 14.481], [2.182, 5.488, 23.831], [4.441, 3.828, 19.7], [8.739, 5.246, 16.699], [0.422, 9.188, 19.988], [4.627, 8.99, 23.78], [5.988, 5.485, 22.307], [6.865, 9.002, 18.67], [3.079, 7.15, 18.037], [0.492, 3.803, 18.237], [9.19, 1.25, 16.51], [5.941, 5.951, 14.717], [8.344, 3.882, 15.581], [0.355, 6.237, 13.803], [3.72, 9.169, 15.616], [0.115, 4.319, 12.007], [2.544, 1.692, 16.334], [10.311, 0.211, 12.984], [10.476, 0.884, 17.818], [7.092, 6.969, 15.617], [3.609, 7.235, 16.131], [3.863, 8.822, 13.59], [6.292, 6.133, 12.908], [3.21, 2.144, 19.76], [5.03, 1.964, 15.066], [9.774, 8.706, 13.2], [5.63, 7.787, 18.055], [2.546, 0.176, 18.471], [2.026, 6.744, 15.73], [5.56, 0.112, 18.33], [8.425, 2.154, 19.627], [2.366, 0.039, 15.541]]}, "run_times": ["melt and quench of 2 cells with the learned potential PET-MAD, 64 runs (169 atoms): 1,965 to 6,290 s each on 4 vCPUs (AMD EPYC, Intel Xeon).", "r²SCAN relaxation, 128 runs (169 atoms): 113 to 1,026 s each on 16 vCPUs (AMD EPYC, Intel Xeon).", "HSE06 single point, 4 runs (169 atoms): 698 to 1,092 s each on 16 vCPUs (AMD EPYC, Intel Xeon)."]}